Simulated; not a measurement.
{"formula": "Y2NiSb", "space_group": "Pnma", "property": "Mössbauer parameters", "of": {"nucleus": "121Sb"}, "method": {"name": "r²SCAN", "program": "dft", "known_error": "In our tests its isomer shifts missed 16 measured ones by 0.5 mm/s on average, and its quadrupole couplings missed 83 measured ones of various elements, three of them Sb's, by 10% in the median."}, "notes": ["The parameters are for atoms at rest. Velocities are for the γ ray of 37.13 keV. The coupling is eQVzz, for the ground level's tabulated quadrupole moment Q of −543 mb (Stone, IAEA, INDC(NDS)-0833, 2021).", "The hyperfine field rests on the calculated magnetic order, leaves out its orbital and dipolar parts, and isn't given as a value. At Sb in Pd₂MnSb it was 15% too large (Phys. Rev. C 13, OSTI 7362589).", "The isomer shift is against InSb, from the density at the nucleus by a straight line that is fitted to the measured shifts of 16 sites. In our tests that line put InSb itself at +0.47 mm/s, and not at zero. How well it ranks similar crystals hasn't been tested.", "Spin–orbit coupling is left out, which can move the gradients at and beside Sb. In our tests it moved some heavy elements' by next to nothing, and Bi's in Bi₂Se₃ by over half.", "The gradients are those of the magnetic state, whose order, uneven filling of the orbitals or slight distortion can give a site a gradient or an asymmetry that the structure's symmetry forbids."], "caution": "The crystal's structure or ground state is in some doubt; see the notes after the results.", "values": {"sites": {"Sb": {"isomer_shift_mm_per_s": 1.86, "quadrupole_coupling_mm_per_s": -2.66, "Vzz_1e21_V_per_m2": 6.07, "asymmetry": 0.5, "Vzz_axis": "at 69° to its shortest bond (to Ni)", "contact_hyperfine_field_T": null}}}, "structure": {"cell": {"a": 7.861, "b": 4.292, "c": 11.473}, "sites": [["Y", "4c", 0.0363, 0.25, 0.1998], ["Y", "4c", 0.2845, 0.25, 0.9501], ["Ni", "4c", 0.4296, 0.25, 0.5238], ["Sb", "4c", 0.1653, 0.25, 0.6598]], "relaxed_in": "r²SCAN", "starting_structure": "a guess, made by putting other elements into another crystal's structure, and relaxing or resizing it with learned potentials"}, "ground_state": {"method": "r²SCAN", "program": "dft", "energy_above_hull_meV_per_atom": 6, "magnetic_order": "ferromagnetic", "kind_of_order_is_decided_in_this_method": false}, "notes_on_the_results": {"notes": ["At Sb the calculation gives a contact hyperfine field of +4.6 T, counted as positive along the crystal's net spin moment.", "By Löwdin's projections, Sb's valence shell holds 1.51 s and 3.99 p electrons, of which the p orbital along the axis of Vzz holds 1.33 electrons, and the two across it 1.33 each on average. These counts move charge from anions to cations, so they compare only between sites with like neighbours, and to about 0.03 electron. In our tests an imbalance of under 0.2 electron followed the gradient poorly. In a few test crystals an s electron was worth about −19 mm/s of shift, and a p electron +1.", "The remaining notes are on the crystal's structure and ground state.", "The magnetic order is undecided, since a rougher run with opposed spins, which are slight within the atomic spheres, ended near or below parallel spins and wasn't followed up. DFT often gives a metal weak moments that the real one lacks, so this one's may not be real."]}, "run_times": {"this_property": ["r²SCAN single point with electric field gradients, 2 runs (16 atoms, spin-polarised): 85 s (240 k-points) and 2.1 min (480 k-points) on 16 vCPUs (AMD EPYC).", "r²SCAN single point (16 atoms, 240 k-points, spin-polarised): 1.9 min on 16 vCPUs (AMD EPYC).", "Together these used 87 vCPU-minutes."]}}